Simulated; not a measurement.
{"formula": "LaYO2(O2)", "space_group": "Cm", "property": "surface energy and band edges", "of": {"face": "(2 0 1)", "terminations": ["O, with La at 0.51 Å beneath it as cut", "O, with Y at 0.65 Å beneath it as cut"]}, "method": {"name": "r²SCAN on a slab", "program": "dft"}, "notes": ["The cut breaks 9.8 La–O (2.37 to 2.68 Å) and 9.8 Y–O (2.29 to 2.67 Å) bonds per nm², for the two new faces together.", "The slab's two sides differ, so its energy and stress are their means, and any pair of numbers is in the order of the terminations.", "The slab is bare and stoichiometric. A learned potential (PET-OMat) chose its cut.", "The remaining notes are on the crystal's structure and ground state.", "The gap in r²SCAN is typically 20 to 30% too narrow, by our tests."], "caution": "Some of these results are doubtful; see the notes after them.", "values": {"mean_surface_energy_J_per_m2": null, "ionisation_energy_eV": null, "electron_affinity_eV": null}, "structure": {"cell": {"a": 6.66, "b": 3.981, "c": 6.462, "beta": 98.01}, "sites": [["La", "2a", 0, 0, 0], ["Y", "2a", 0.398, 0, 0.4614], ["O", "2a", 0.0522, 0, 0.387], ["O", "2a", 0.3546, 0, 0.1062], ["O", "2a", 0.624, 0, 0.7869], ["O", "2a", 0.7826, 0, 0.6462]], "relaxed_in": "r²SCAN", "starting_structure": "a calculated one from the Alexandria database", "slab": {"atoms": 42, "thickness_A": 19.4, "surface_cell": {"a": 3.98, "b": 7.92, "gamma": 75.5}}}, "ground_state": {"method": "r²SCAN", "program": "dft", "energy_above_hull_meV_per_atom": 28, "magnetic_order": "none"}, "notes_on_the_results": {"notes": ["As cut, the slab has an electric field inside, from a polar cut or from charge that passes between its sides, and it wasn't relaxed. Another termination of this face needn't have one. Such a field tilts a slab's levels, and makes its energy depend on its thickness. So its figures are unreliable, and none is given as a value."], "on_the_method": {"known_error": "None applies, since it gives no value."}}, "run_times": {"this_property": ["The learned potential PET-OMat, first guess at the structure, which DFT may not use (6 atoms): 12 s on 4 vCPUs (Intel Xeon).", "The learned potential PET-OMat, screening and relaxations of candidate slabs, 6 runs (at most 128 atoms): from 28 s (1 face) to 2.3 min (12 faces) on 16 vCPUs, summing to 7.4 min.", "r²SCAN single point, 13 runs: from 22 s (42 atoms, 18 k-points, cell with vacuum) to 11 min (84 atoms, 63 k-points, cell with vacuum) on 16 vCPUs, summing to 46 min.", "r²SCAN single point, 9 runs: from 5 s (6 atoms, 144 k-points) to 93 s (36 atoms, 16 k-points, cell with vacuum) on 4 vCPUs, summing to 3.9 min.", "r²SCAN relaxation in a fixed cell (36 atoms, 9 k-points, cell with vacuum, 6 steps): 2.4 min on 4 vCPUs (Intel Xeon Platinum 8375C).", "r²SCAN relaxation in a fixed cell (54 atoms, 9 k-points, cell with vacuum, 6 steps): 40 s on 16 vCPUs (AMD EPYC).", "r²SCAN single point with band energies (54 atoms, 16 k-points, bands at 20 k-points, cell with vacuum): 83 s on 16 vCPUs (AMD EPYC).", "r²SCAN single point with band energies, 2 runs (6 atoms, bands at 1 k-point): 6 s (64 k-points) and 11 s (108 k-points) on 4 vCPUs (AMD EPYC).", "HSE06 single point with band energies (6 atoms, 64 k-points, bands at 7 k-points): 17 s on 16 vCPUs (AMD EPYC).", "HSE06 single point (36 atoms, 4 k-points, cell with vacuum): 7.2 min on 16 vCPUs (AMD EPYC).", "Together these used 17 vCPU-hours.", "These runs were for 8 cuts of its faces together."]}}